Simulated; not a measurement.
{"material": "P4/mmm NbRu(101) on Cmc2₁ WP₂(010)", "family": "joints between two conductors", "design": {"substrate": "WP2", "film": "NbRu", "fit": 1}, "method": "One abrupt interface between two stoichiometric slabs in vacuum, at 0 K, with the film strained to the substrate. Indices are on the axes of each space group's standard setting. Each crystal was relaxed beforehand in r²SCAN+rVV10 in VASP. The learned potential PET-MAD ranked its faces and endings, and with D3 chose the arrangement, and but for magnetic metals and some other magnets set the film's thinning and inner displacements and each slab's far face, which DFT holds as they are. r²SCAN+rVV10 in our DFT code (PAW, 480 eV, dipole correction) relaxed up to 6 Å on each side of the interface, and the same atoms of each slab alone, for up to three pairs of endings. The values are those of the pair with the highest work of separation less the cost of its two cuts, which is the potential's less what the bare slabs gain in DFT.", "check_against_measurements": {"summary": "The works were compared with published values for 30 pairs. The 6 pairs of solid elements, whose values rest on estimated surface energies, were 0.27 J/m² off (root mean square), but the 24 of a metal on a carbide, nitride or boride, mostly measured as liquid drops and then raised by 28% (the median by which the solid metals' calculated surface energies exceed their liquids' measured surface tensions), were 1.3 J/m² too high on average, and their differences hardly beat predicting none (1.15 against 1.26 J/m²). The work functions of 41 faces, nearly all of elements, were 0.31 eV off, and 0.11 eV too low on average. Works between other compounds, and the distance, are unchecked. About a fifth of the library was added after this comparison: most of its magnets, ordered alloys and semimetals, every crystal of over 24 atoms, and those with Pr, Nd or a noble gas.", "properties": {"work of separation": {"bar": "missed, with an error in a change of 1.18 J/m², against a bar of 0.45 and 1.44 for predicting no change", "least_change_taken_as_resolved": "1.45 J/m²"}, "contact potential": {"bar": "missed, with an error in a change of 0.41 eV, against a bar of 0.30 and 0.82 for predicting no change", "least_change_taken_as_resolved": "0.45 eV"}}}, "warnings": ["Nothing tests how far the two crystals would react in time, or whether this interface could be grown. Other faces, endings or oxygen contents can give very different values."], "substrate": {"formula": "WP2", "space_group": "Cmc2_1", "lattice_lengths_A": [3.172, 11.144, 4.972], "face": "(010)", "cells_in_the_ending": 1, "outer_planes_before_relaxing": "P, WP at 1.3 Å", "on_the_relaxed_bare_face": "each element's outermost atom lies at a depth of 0.0 Å for P and 1.4 Å for W", "bare_work_function_eV": 5.03}, "film": {"formula": "NbRu", "space_group": "P4/mmm", "lattice_lengths_A": [3.039, 3.039, 3.399], "face": "(101)", "cells_in_the_ending": 1, "outer_planes_before_relaxing": "NbRu, NbRu at 2.3 Å", "on_the_relaxed_bare_face": "each element's outermost atom lies at a depth of 0.0 Å for Nb and 0.3 Å for Ru", "note": "The lattice lengths are the unstrained crystal's, and the bare levels the strained film's.", "bare_work_function_eV": 4.52}, "fit": "6 cells of NbRu(101) on 5 of WP₂(010), with [010] along [10-1], in 78.8 Å² and 162 atoms; the film is strained by −1.4% and −3.8% in the plane and +3.1% along its normal", "values": {"work_of_separation_J_per_m2": 3.04, "shortest_distance_across_A": 2.28, "contact_potential_eV": -0.51}, "standard_errors": {}, "definitions": {"work_of_separation_J_per_m2": "The energy to part the interface into two relaxed slabs, with the film still strained.", "shortest_distance_across_A": "The shortest distance between an atom of the substrate and one of the film.", "contact_potential_eV": "The film's work function less the substrate's, on the bare faces that join."}, "search": ["the learned potential PET-MAD, with D3's dispersion, relaxed 32 placings, and has a work of separation of 3.45 J/m² for this one", "WP₂ ends, before relaxing and in one cell of its face, in P, WP at 1.3 Å", "NbRu ends, before relaxing and in one cell of its face, in NbRu, NbRu at 2.3 Å"], "other_endings": [], "bonding": "shortest distance across 2.28 Å (Ru–P, the film's atom first); contacts within 1.17 times their covalent radii and 0.7 Å of both atoms' shortest: Ru–P 8.9 per nm² at 2.28–2.59 Å, Nb–P 15.2 per nm² at 2.39–3.08 Å, Nb–W 3.8 per nm² at 3.04–3.24 Å", "structure": {"cell_A": [[3.172, 4.972, 0.0], [-12.686, 4.972, 0.0], [0.0, 0.0, 43.2]], "symbols": "P W P P W P P W P P W P P W P P W P P W P P W P P W P P W P P W P P W P P W P P W P P W P P W P P W P P W P P W P P W P P W P P W P P W P P W P P W P P W P P W P P W P P W P P W P Nb Ru Nb Ru Nb Ru Nb Ru Nb Ru Nb Ru Nb Ru Nb Ru Nb Ru Nb Ru Nb Ru Nb Ru Nb Ru Nb Ru Nb Ru Nb Ru Nb Ru Nb Ru Nb Ru Nb Ru Nb Ru Nb Ru Nb Ru Nb Ru Nb Ru Nb Ru Nb Ru Nb Ru Nb Ru Nb Ru Nb Ru Nb Ru Nb Ru Nb Ru Nb Ru Nb Ru", "substrate_atoms": 90, "positions_from_the_learned_potential_A": [[-7.93, 8.76, 7.05], [-9.51, 7.47, 8.46], [-7.93, 5.54, 8.42], [-7.92, 8.05, 10.2], [-9.51, 4.97, 10.36], [-7.93, 6.43, 11.59], [-9.51, 3.98, 12.69], [-7.93, 7.45, 13.88], [-6.34, 5.55, 14.15], [-6.34, 8.04, 15.7], [-11.1, 4.97, 15.96], [-6.34, 6.47, 17.16], [-7.95, 8.9, 18.23], [-9.56, 7.46, 19.46], [-7.97, 5.57, 19.56], [-7.95, 8.05, 21.26], [-9.47, 4.87, 21.31], [-8.1, 6.39, 22.66], [-7.93, 3.79, 7.05], [-6.34, 7.47, 8.46], [-4.75, 5.54, 8.42], [-4.75, 8.05, 10.2], [-6.34, 4.97, 10.36], [-4.76, 6.43, 11.59], [-6.34, 3.98, 12.69], [-4.76, 7.45, 13.88], [-3.17, 5.55, 14.15], [-6.34, 3.07, 15.7], [-7.93, 4.97, 15.96], [-3.17, 6.47, 17.16], [-7.94, 3.91, 18.22], [-6.35, 7.42, 19.46], [-4.75, 5.53, 19.69], [-4.79, 7.98, 21.37], [-6.49, 4.91, 21.34], [-4.88, 6.01, 22.71], [-4.75, 3.79, 7.05], [-6.34, 2.5, 8.46], [-1.58, 5.54, 8.42], [-4.75, 3.08, 10.2], [-3.17, 4.97, 10.36], [-1.58, 6.43, 11.59], [-3.17, 3.98, 12.69], [-4.76, 2.48, 13.88], [-0.0, 5.55, 14.15], [-3.17, 3.07, 15.7], [-4.76, 4.97, 15.96], [-3.17, 1.49, 17.16], [-4.75, 3.94, 18.25], [-3.2, 7.43, 19.47], [-1.53, 5.58, 19.72], [-4.75, 3.21, 21.22], [-3.08, 4.95, 21.5], [-1.88, 6.68, 22.67], [1.59, 3.79, 7.05], [0.0, 2.5, 8.46], [-11.1, 5.54, 8.42], [1.59, 3.08, 10.2], [-12.68, 4.97, 10.36], [-11.1, 6.43, 11.59], [-9.51, 8.95, 12.69], [-11.1, 7.45, 13.88], [-9.51, 5.55, 14.15], [-9.51, 8.04, 15.7], [1.59, 4.97, 15.96], [-9.51, 6.47, 17.16], [1.56, 3.98, 18.27], [0.02, 2.51, 19.51], [-11.12, 5.55, 19.63], [1.55, 3.17, 21.41], [-9.52, 9.91, 21.41], [-10.93, 6.09, 22.61], [-1.58, 3.79, 7.05], [-3.17, 2.5, 8.46], [1.59, 5.54, 8.42], [-1.58, 3.08, 10.2], [0.0, 4.97, 10.36], [-1.58, 1.46, 11.59], [-0.0, 3.98, 12.69], [-1.59, 2.48, 13.88], [-0.0, 0.58, 14.15], [-0.0, 3.07, 15.7], [-1.59, 4.97, 15.96], [-0.0, 1.49, 17.16], [-1.56, 3.97, 18.28], [-3.13, 2.51, 19.5], [1.56, 5.59, 19.71], [-1.5, 3.16, 21.42], [0.01, 5.09, 21.59], [-1.36, 1.43, 22.82], [-6.02, 4.58, 36.15], [-3.39, 4.59, 35.9], [-4.17, 3.33, 33.71], [-5.24, 5.86, 33.94], [-5.58, 4.35, 31.43], [-2.94, 4.35, 31.43], [-3.21, 2.84, 29.22], [-4.26, 5.3, 28.95], [-5.0, 4.05, 26.78], [-2.37, 4.02, 26.85], [-3.19, 2.77, 24.06], [-4.06, 5.19, 24.71], [-9.72, 7.07, 36.15], [-7.09, 7.08, 35.9], [-7.87, 5.81, 33.71], [-8.94, 8.34, 33.94], [-9.28, 6.83, 31.43], [-6.64, 6.83, 31.43], [-6.88, 5.36, 29.17], [-7.92, 7.79, 28.89], [-8.7, 6.58, 26.69], [-6.03, 6.6, 26.7], [-6.68, 5.39, 24.36], [-8.02, 7.83, 24.63], [-0.74, 4.58, 36.15], [1.9, 4.59, 35.9], [1.12, 3.33, 33.71], [0.04, 5.86, 33.94], [-0.3, 4.35, 31.43], [2.35, 4.35, 31.43], [-10.55, 7.79, 29.19], [1.04, 5.28, 29.01], [0.29, 4.01, 26.89], [-9.76, 9.03, 26.77], [-10.7, 8.03, 24.02], [0.95, 5.29, 24.79], [-4.44, 7.07, 36.15], [-4.98, 2.11, 35.9], [-2.58, 5.81, 33.71], [-6.83, 3.37, 33.94], [-4.0, 6.83, 31.43], [-4.53, 1.86, 31.43], [-1.62, 5.33, 29.2], [-5.85, 2.82, 28.95], [-3.44, 6.56, 26.79], [-3.99, 1.57, 26.79], [-1.54, 5.14, 24.52], [-5.84, 2.8, 24.68], [-11.31, 4.58, 36.15], [-8.68, 4.59, 35.9], [-6.28, 8.3, 33.71], [-10.53, 5.86, 33.94], [-10.87, 4.35, 31.43], [-8.23, 4.35, 31.43], [-5.3, 7.84, 29.17], [-9.5, 5.3, 28.9], [-10.26, 4.09, 26.68], [-7.64, 4.11, 26.69], [-5.2, 8.04, 24.05], [-9.54, 5.36, 24.46], [-2.32, 2.09, 36.15], [0.31, 2.11, 35.9], [-0.47, 0.84, 33.71], [-1.54, 3.37, 33.94], [-1.88, 1.86, 31.43], [0.76, 1.86, 31.43], [-12.13, 5.31, 29.17], [-0.54, 2.79, 29.01], [-1.34, 1.56, 26.89], [-11.3, 6.55, 26.71], [-12.26, 5.34, 24.45], [-0.62, 2.76, 24.78]], "relaxed_positions_A": [[-7.93, 8.76, 7.05], [-9.51, 7.47, 8.46], [-7.93, 5.54, 8.42], [-7.92, 8.05, 10.2], [-9.51, 4.97, 10.36], [-7.93, 6.43, 11.59], [-9.51, 3.98, 12.69], [-7.93, 7.45, 13.88], [-6.34, 5.55, 14.15], [-6.34, 8.04, 15.7], [-11.1, 4.97, 15.96], [-6.34, 6.47, 17.16], [-7.94, 8.92, 18.23], [-9.54, 7.45, 19.45], [-7.94, 5.55, 19.61], [-7.95, 8.04, 21.24], [-9.48, 4.88, 21.34], [-8.12, 6.43, 22.62], [-7.93, 3.79, 7.05], [-6.34, 7.47, 8.46], [-4.75, 5.54, 8.42], [-4.75, 8.05, 10.2], [-6.34, 4.97, 10.36], [-4.76, 6.43, 11.59], [-6.34, 3.98, 12.69], [-4.76, 7.45, 13.88], [-3.17, 5.55, 14.15], [-6.34, 3.07, 15.7], [-7.93, 4.97, 15.96], [-3.17, 6.47, 17.16], [-7.92, 3.93, 18.24], [-6.35, 7.42, 19.47], [-4.76, 5.53, 19.72], [-4.8, 7.99, 21.37], [-6.47, 4.91, 21.42], [-4.88, 6.13, 22.73], [-4.75, 3.79, 7.05], [-6.34, 2.5, 8.46], [-1.58, 5.54, 8.42], [-4.75, 3.08, 10.2], [-3.17, 4.97, 10.36], [-1.58, 6.43, 11.59], [-3.17, 3.98, 12.69], [-4.76, 2.48, 13.88], [0.0, 5.55, 14.15], [-3.17, 3.07, 15.7], [-4.76, 4.97, 15.96], [-3.17, 1.49, 17.16], [-4.76, 3.95, 18.25], [-3.18, 7.43, 19.47], [-1.52, 5.55, 19.74], [-4.71, 3.2, 21.2], [-3.09, 4.99, 21.54], [-1.92, 6.74, 22.69], [1.59, 3.79, 7.05], [0.0, 2.5, 8.46], [-11.1, 5.54, 8.42], [1.59, 3.08, 10.2], [-12.68, 4.97, 10.36], [-11.1, 6.43, 11.59], [-9.51, 8.95, 12.69], [-11.1, 7.45, 13.88], [-9.51, 5.55, 14.15], [-9.51, 8.04, 15.7], [1.59, 4.97, 15.96], [-9.51, 6.47, 17.16], [1.58, 3.98, 18.27], [0.01, 2.51, 19.51], [-11.13, 5.55, 19.65], [1.57, 3.16, 21.4], [-9.51, 9.92, 21.45], [-10.92, 6.19, 22.62], [-1.58, 3.79, 7.05], [-3.17, 2.5, 8.46], [1.59, 5.54, 8.42], [-1.58, 3.08, 10.2], [0.0, 4.97, 10.36], [-1.58, 1.46, 11.59], [0.0, 3.98, 12.69], [-1.59, 2.48, 13.88], [0.0, 0.58, 14.15], [0.0, 3.07, 15.7], [-1.59, 4.97, 15.96], [0.0, 1.49, 17.16], [-1.56, 3.98, 18.26], [-3.14, 2.51, 19.47], [1.57, 5.58, 19.73], [-1.55, 3.14, 21.4], [0.02, 5.03, 21.57], [-1.41, 1.45, 22.81], [-5.86, 4.72, 36.15], [-3.22, 4.73, 35.9], [-4.0, 3.46, 33.71], [-5.08, 5.99, 33.94], [-5.42, 4.49, 31.43], [-2.77, 4.49, 31.43], [-3.26, 3.03, 29.18], [-4.31, 5.52, 28.99], [-5.01, 4.22, 26.77], [-2.38, 4.17, 26.85], [-3.2, 2.87, 23.98], [-4.03, 5.33, 24.68], [-9.56, 7.2, 36.15], [-6.92, 7.22, 35.9], [-7.7, 5.95, 33.71], [-8.78, 8.48, 33.94], [-9.12, 6.97, 31.43], [-6.47, 6.97, 31.43], [-6.92, 5.54, 29.12], [-7.91, 7.97, 28.88], [-8.73, 6.77, 26.65], [-6.05, 6.77, 26.71], [-6.69, 5.57, 24.38], [-8.06, 8.01, 24.53], [-0.57, 4.72, 36.15], [2.06, 4.73, 35.9], [1.28, 3.46, 33.71], [0.21, 5.99, 33.94], [-0.13, 4.49, 31.43], [2.51, 4.49, 31.43], [-10.55, 7.94, 29.21], [1.01, 5.48, 29.09], [0.28, 4.16, 26.95], [-9.79, 9.19, 26.78], [-10.73, 8.15, 24.04], [0.96, 5.49, 24.85], [-4.27, 7.2, 36.15], [-4.81, 2.24, 35.9], [-2.42, 5.95, 33.71], [-6.66, 3.51, 33.94], [-3.83, 6.97, 31.43], [-4.36, 2.0, 31.43], [-1.68, 5.53, 29.16], [-5.89, 3.03, 28.99], [-3.46, 6.74, 26.76], [-4.0, 1.74, 26.81], [-1.55, 5.28, 24.56], [-5.87, 3.03, 24.62], [-11.14, 4.72, 36.15], [-8.51, 4.73, 35.9], [-6.12, 8.44, 33.71], [-10.36, 5.99, 33.94], [-10.7, 4.49, 31.43], [-8.06, 4.49, 31.43], [-5.34, 8.03, 29.13], [-9.5, 5.47, 28.87], [-10.3, 4.26, 26.65], [-7.65, 4.27, 26.68], [-5.24, 8.15, 24.08], [-9.52, 5.5, 24.46], [-2.16, 2.23, 36.15], [0.48, 2.24, 35.9], [-0.3, 0.98, 33.71], [-1.38, 3.51, 33.94], [-1.72, 2.0, 31.43], [0.93, 2.0, 31.43], [-12.13, 5.46, 29.2], [-0.58, 3.01, 29.11], [-1.33, 1.72, 26.96], [-11.34, 6.7, 26.76], [-12.28, 5.5, 24.45], [-0.63, 2.93, 24.79]], "largest_force_eV_per_A": 0.064}, "run_times": ["structure search with the learned potential PET-MAD and D3 (162 atoms): 320 s on 16 vCPUs (AMD EPYC).", "r²SCAN+rVV10 relaxation of a slab in our DFT code, 3 runs (72 to 162 atoms): 110 to 1,412 s each on 16 vCPUs (AMD EPYC).", "r²SCAN+rVV10 single point of a slab in our DFT code (162 atoms): 234 s on 60 vCPUs (AMD EPYC).", "r²SCAN+rVV10 single point of a slab in our DFT code, 2 runs (72 to 90 atoms): 88 to 283 s each on 16 vCPUs (AMD EPYC, Intel Xeon)."]}